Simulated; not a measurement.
{"formula": "Mg2C3", "space_group": "C2/m", "property": "lattice thermal conductivity", "of": {"temperature_K": 600}, "method": {"name": "the phonons' Boltzmann equation with three-phonon, four-phonon and isotope scattering, and wave-like tunnelling between branches, on forces from r²SCAN", "program": "The DFT code, phono3py 4.13 and FourPhonon 1.3, with our own scripts for the force constants", "known_error": "In our test of r²SCAN near 300 K on 7 crystals with such strongly damped phonons, it was typically a factor of 1.4 from the measured value, and mostly too low."}, "notes": ["The conductivity is a mean over directions, for the perfect lattice as it is at 0 K, whether or not that survives to this temperature.", "The force constants were fitted to the forces in 218 randomly displaced supercells, with Born charges found by perturbation theory with r²SCAN.", "The strongest bonds set the cubic forces' share, which says little of a loosely held atom.", "The carriers' medians are weighted by the heat that each mode carries, and that of the free path needn't be the product of the other two. These medians follow whichever modes still carry the heat, so more scattering can raise them.", "Branches are counted from the lowest at each wavevector.", "The phonons' mesh has 2,662 wavevectors, and a listed mode's share of the heat is that of all its equivalent wavevectors together. The modes nearest Γ also stand for the longer waves that the mesh misses, so their shares, and those of the lowest frequencies, depend on the mesh. The four-phonon rates are sampled at random, so the lifetime and share of a mode that is scattered mostly that way can be far off.", "Tunnelling between branches is in the conductivity, and is left out of the shares of the heat and of the medians.", "The grains' walls are taken to scatter every phonon. The values by axis within one grain have the bulk crystal's tunnelling.", "An element's sites are numbered in the order in which the structure lists them.", "Wavevectors q are in the reciprocal axes of the conventional cell.", "The remaining notes are on the crystal's structure and ground state.", "The gap in r²SCAN is typically 20 to 30% too narrow, by our tests."], "caution": "Some of these results are doubtful; see the notes after them.", "structure": {"cell": {"a": 4.773, "b": 4.678, "c": 5.012, "beta": 104.31}, "sites": [["Mg", "4i", 0.3083, 0, 0.6984], ["C", "2a", 0, 0, 0], ["C", "4i", 0.1957, 0, 0.2386]], "relaxed_in": "r²SCAN", "starting_structure": "a calculated one from the Materials Cloud three-dimensional crystals database, as copied in the data set Massive Atomic Diversity"}, "values": {"conductivity_W_per_m_K": 6.7, "conductivity_by_axis_W_per_m_K": {"a": 7.2, "b": 5.9, "c": 6.5}, "principal_conductivities_W_per_m_K": [5.9, 5.9, 8.4], "isotopically_pure_conductivity_W_per_m_K": 6.8, "conductivity_in_100_nm_grains_W_per_m_K": 5.5, "conductivity_by_axis_within_one_100_nm_grain_W_per_m_K": {"a": 5.8, "b": 4.8, "c": 5.5}, "frequency_below_which_heat_is_carried_in_100_nm_grains_cm-1": {"50%": 170, "90%": 339}, "percent_of_heat_by_the_lowest_three_branches_in_100_nm_grains": 69, "lattice_thermal_diffusivity_mm2_per_s": 2.0, "isochoric_heat_capacity_MJ_per_m3_K": 3.3, "heat_carriers": {"median_free_path_nm": 7.5, "median_speed_km_per_s": 5.0, "median_lifetime_ps": 1.5, "percent_of_heat_capacity_that_carries_half_the_heat": 1.7}, "frequency_below_which_heat_is_carried_cm-1": {"50%": 138, "90%": 318}, "percent_of_heat_by_frequency_cm-1": {"0 to 50": 14, "50 to 100": 21, "100 to 150": 18, "150 to 200": 14, "200 to 250": 11, "250 to 300": 10, "300 to 350": 6, "350 to 400": 3, "over 400": 4}, "percent_of_heat_by_branch": {"1": 23, "2": 28, "3": 23, "4": 5, "5": 4, "6": 5, "7 to 15": 11}, "modes_that_carry_the_most_heat": [{"branch": 2, "at": "q = (0, 1/11, 0)", "equivalent_wavevectors": 2, "frequency_cm-1": 40, "speed_km_per_s": 6.1, "lifetime_ps": 41, "percent_of_heat": 2.7}, {"branch": 1, "at": "q = (1/11, 0, 0)", "equivalent_wavevectors": 2, "frequency_cm-1": 39, "speed_km_per_s": 5.9, "lifetime_ps": 42, "percent_of_heat": 2.5}, {"branch": 3, "at": "q = (0, 0, 1/11)", "equivalent_wavevectors": 2, "frequency_cm-1": 64, "speed_km_per_s": 12, "lifetime_ps": 8.2, "percent_of_heat": 1.8}, {"branch": 1, "at": "q = (0, 0, 1/11)", "equivalent_wavevectors": 2, "frequency_cm-1": 29, "speed_km_per_s": 7.2, "lifetime_ps": 20, "percent_of_heat": 1.6}, {"branch": 3, "at": "q = (1/11, 1/11, 0)", "equivalent_wavevectors": 4, "frequency_cm-1": 84, "speed_km_per_s": 8.9, "lifetime_ps": 6.7, "percent_of_heat": 1.6}, {"branch": 3, "at": "q = (0, 1/11, 1/11)", "equivalent_wavevectors": 4, "frequency_cm-1": 79, "speed_km_per_s": 9.2, "lifetime_ps": 6.2, "percent_of_heat": 1.5}, {"branch": 1, "at": "q = (0, 1/11, 0)", "equivalent_wavevectors": 2, "frequency_cm-1": 33, "speed_km_per_s": 5.0, "lifetime_ps": 32, "percent_of_heat": 1.4}, {"branch": 3, "at": "q = (1/11, 0, 0)", "equivalent_wavevectors": 2, "frequency_cm-1": 61, "speed_km_per_s": 11, "lifetime_ps": 6.6, "percent_of_heat": 1.4}], "heat_capacity_weighted_anharmonic_linewidth_percent_of_frequency": 4.1, "cubic_forces_at_classical_thermal_displacements_percent_of_harmonic": 23, "four_phonon_percent_of_heat_carrying_phonons_scattering": 18, "tunnelling_percent_of_conductivity": 8}, "ground_state": {"method": "r²SCAN", "program": "dft", "energy_above_hull_meV_per_atom": 112, "magnetic_order": "none"}, "notes_on_the_results": {"notes": ["The direction of the lowest principal value lies along b.", "The conductivity would be 38% higher without four-phonon scattering, and 1% lower in the relaxation-time approximation. The rise without four-phonon scattering is more than those collisions' share suggests, partly since it rests on modes with little other scattering, which are sampled coarsely.", "Our own correction for the longest sound waves, which phono3py's mesh samples poorly, gives 9% of the conductivity.", "Tunnelling isn't calculated again for the mean values without four-phonon scattering, with one isotope of each element and in grains, but is held at 0.54 W/(m K).", "By the fitted force constants, the lowest optical mode at Γ is 232 cm⁻¹, moving the atoms mostly along b, with 92% of its kinetic energy on Mg; and the lowest mode of the waves that double the cell, at q = (0, 0, 1/2), is 128 cm⁻¹, moving the atoms mostly along b, with 85% of its kinetic energy on Mg and 15% on C (15% on C2).", "At 600 K its phonons are strongly damped. Heat then also shifts their frequencies, which is left out, and can change the value by a third or more.", "A separate calculation of its harmonic spectrum, by frozen waves, found no imaginary mode at its own wavevectors.", "The remaining notes are on the crystal's structure and ground state.", "Another structure of this formula, one from the Materials Project in space group Pnnm, lies 53 meV per atom below the crystal."]}, "run_times": {"this_property": ["Drawing of randomly displaced supercells: 1 s on 4 vCPUs (AMD EPYC).", "r²SCAN single point, 218 runs: from 7 s (20 atoms, 3×3×3 k-mesh) to 20 s (30 atoms, 18 k-points) on 4 vCPUs (AMD EPYC), summing to 41 min.", "r²SCAN single point, 4 runs (30 atoms): from 9 s (48 k-points) to 12 s (63 k-points) on 16 vCPUs (AMD EPYC), summing to 42 s.", "r²SCAN DFPT permittivity and Born charges with their ground state (5 atoms, 288 k-points, further k-points of its own for the field's response): 10 s on 16 vCPUs (AMD EPYC).", "phono3py and FourPhonon, phonon Boltzmann transport with three-phonon scattering and randomly sampled four-phonon processes, after a fit of force constants to given forces (5 atoms, 2,662 three-phonon q-points): 5.8 min on 16 vCPUs (Intel Xeon).", "Together these used 4.5 vCPU-hours."]}}